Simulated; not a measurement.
{"formula": "K3NaTc2O8", "space_group": "C2/m", "property": "band gap", "method": {"name": "HSE06, without phonons or spin–orbit coupling", "program": "dft", "known_error": "In our one test on a magnet of a 4d or 5d metal HSE06's gap was about 2 eV wider than the measured one, and in 44 magnetic insulators of 3d metals it missed by 0.7 eV on average."}, "notes": ["Whether the gap is direct is judged in the zone of the magnetic cell, which is twice as large as the crystal's primitive cell and folds its bands.", "An atomic sphere holds only a third to three quarters of a 4d or 5d ion's spin.", "The remaining notes are on the crystal's structure and ground state.", "r²SCAN can choose the wrong magnetic order, or give one to a crystal that really has none."], "caution": "Some of these results are doubtful; see the notes after them.", "structure": {"cell": {"a": 10.298, "b": 5.955, "c": 7.616, "beta": 90.1}, "sites": [["K", "2a", 0, 0, 0], ["K", "4i", 0.3331, 0, 0.3519], ["Na", "2c", 0, 0, 0.5], ["Tc", "4i", 0.3341, 0, 0.7902], ["O", "4i", 0.1753, 0, 0.698], ["O", "4i", 0.319, 0, 0.0184], ["O", "8j", 0.0838, 0.2656, 0.3001]], "relaxed_in": "r²SCAN", "starting_structure": "a calculated one from the Alexandria database"}, "values": {"band_gap_eV": 1.57, "gap_type": "direct", "least_direct_gap_eV": 1.57, "sizes_of_the_largest_moments_within_atomic_spheres_μB": {"Tc": 0.42}}, "ground_state": {"method": "r²SCAN", "program": "dft", "energy_above_hull_meV_per_atom": 12, "band_gap_eV": 0.15, "magnetic_order": "antiferromagnetic", "kind_of_order_is_decided_in_this_method": false}, "notes_on_the_results": {"notes": ["HSE06 can hold up moments and open a false gap in a compound of a 4d or 5d metal that is really a metal, as many ruthenates and molybdates are.", "The remaining notes are on the crystal's structure and ground state.", "The crystal's relaxation began in space group P-3m1 with 14 atoms in the primitive cell, and didn't keep that symmetry.", "The magnetic order is undecided, since the lowest states are too close to rank with confidence."]}, "run_times": {"this_property": ["HSE06 single point with band energies, 2 runs (28 atoms, 24 k-points, spin-polarised): 43 s (bands at 2 k-points) and 87 s (bands at 5 k-points) on 16 vCPUs."]}}